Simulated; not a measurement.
{"formula": "Rh2Ge3", "space_group": "C2/m", "property": "Bader charges", "method": {"name": "r²SCAN, with Bader's analysis of the density", "program": "our DFT code", "known_error": "In our tests on over 100 crystals, our DFT code's and VASP's mean charges of an element differed by 0.01 e in the median, and by about 0.3 e at most, in perchlorates, where our DFT code's match a calculation with all the electrons."}, "notes": ["Sites are numbered by element in the order of the structure's list, and are given only where an element's atoms differ by 0.05 e or more.", "A Bader charge is not an oxidation state: in a salt it's usually smaller, and in an alloy it also counts how the atoms share the space.", "Our own script averages the atoms' charges, and gives any maximum of the density on a bond between two like atoms of a non-metal or metalloid to those atoms.", "Electrons between the atoms, as in an electride, count as an atom's unless the density has a maximum there."], "structure": {"cell": {"a": 12.518, "b": 3.362, "c": 9.132, "beta": 122.65}, "sites": [["Rh", "4i", 0.147, 0, 0.3585], ["Rh", "4i", 0.2528, 0, 0.1343], ["Ge", "4i", 0.0841, 0, 0.8154], ["Ge", "4i", 0.3846, 0, 0.464], ["Ge", "4i", 0.3927, 0, 0.8645]], "relaxed_in": "r²SCAN", "starting_structure": "a calculated one from the Alexandria database"}, "values": {"mean_charges_e": {"Rh": -0.51, "Ge": 0.34}, "charges_of_unlike_sites_e": {"Ge1": 0.4, "Ge2": 0.29, "Ge3": 0.33}, "mean_basin_volumes_Å3": {"Rh": 16.9, "Ge": 15.7}}, "ground_state": {"method": "r²SCAN", "program": "our DFT code", "energy_above_hull_meV_per_atom": 53, "magnetic_order": "none"}, "run_times": {"this_property": ["Our DFT code, r²SCAN single point with Bader charges (10 atoms, 540 k-points): 18 s on 16 vCPUs (AMD EPYC)."]}}